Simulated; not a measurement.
{"film": "Ir", "face": "Ir(111)", "precursor": "IrH(CO)4", "co_reactants": ["O2"], "about": "A calculated cycle of thermal atomic layer deposition (ALD), in growth on one face of the film itself, so it says nothing of nucleation on another material. Its values are calculated, and use a measurement only where they say so. The precursor and the process may never have been tried, and volatility wasn't calculated. * marks an adsorbed species, (g) a gas and (s) a solid. Formulas show which atoms are joined, and no multiple bonds.", "caveat": "In rev-vdW-DF2's tests of this slab with Cl, CO and an adatom, a finer k-mesh than the energies' moved an energy of adsorption by up to 0.02 eV (1.0%), a wider cell (where the site was the same) by 0.05 eV (2.3%), and more held layers by 0.06 eV (2.9%), where the percentages are of those energies' mean size.", "series": ["Thermal ALD on Ir(111) with O2, in which the metal's precursor changes", "Thermal ALD on Ir(111) from IrH(CO)4, in which the co-reactant changes", "Thermal ALD from IrH(CO)4 and O2, in which the film or its face changes"], "conditions": "IrH(CO)4 at 10 Pa for 2 s, then O2 at 100 Pa for 10 s, each followed by 5 s in vacuum.", "method": {"slab": "The slab was cut from the crystal at rev-vdW-DF2's lattice (a = 3.859 Å), and is 11.1 Å thick, with its lowest 67% of atoms held.", "dft": "Plane-wave PAW DFT in our DFT code. Each adsorbed fragment and each step was calculated alone on a slab about 11 to 14 Å wide. Learned potentials proposed poses and paths, and rev-vdW-DF2 gave the structures and the adsorbates' harmonic vibrations. r²SCAN+rVV10, optB88-vdW and RPBE are single points on those. optB88-vdW is close kin to rev-vdW-DF2, so their agreement shows little. RPBE has no dispersion, and can leave a molecule unbound on those structures, which acts as a false barrier to its landing, so its kinetics means little for bulky precursors.", "network": "The steps were listed by rule: the loss of each ligand, the scissions of small fragments, chosen transfers of H and of ligands, and the ways to volatile products. A step outside that list may be faster. A metal complex or silane that any of our cycles doses is taken only in the pose in which it lands, even where a step makes it on the face. Some have a form that is lower by 0.2 to about 2 eV, so such a step can be far too slow. No step here joins C* to C2*, which can matter. ", "rates": "Harmonic transition-state theory, on the adsorbates' own modes less a saddle's lowest, with those under 50 cm⁻¹ raised to that, and ideal gases with their full entropy. There's no tunnelling, and equivalent paths count once. Diffusion and a molecule's landing in its adsorbed state are assumed to have no barrier. An atom joins or leaves a solid, with no barrier, as a bare adatom. On a flat face a lone one usually lies well above the solid, so the last ligand may leave more easily at a real step or island. A metal atom can also do so with one of the face's O, as at a kink, and in a further run with one halogen. Either can give etching, which may or may not be real. Where DFT's layers of a compound film's own elements, or of Al or Zn, gather into islands, atoms also pass straight between those and the solids, which can speed etching as well as growth, though a step's values are a lone adatom's. Other atoms first have to leave theirs.", "simulation": "Our own mean-field rate equations, with 15 sites a nm² and nothing fitted to measurements, ran from the clean face for up to 100 cycles. Residues can go on building up for thousands, so even a growth that isn't marked as still changing may later fall, or stop. By-products never return, one with a metal, Si or B but no C or H leaves no faster than its vapour pressure in that functional allows (where it isn't also a reactant, and the calculated solids and 100 Pa of O2 can make it up; RPBE's is often many powers of ten above the others', and can give false etching), and the face keeps its structure. In a cycle, residues stay on top and block the face, and a solid that their chemical potentials favour is only noted. The precursor was also run by itself, on the steps that all its cycles on this face share, and once more with its metal's carbides, nitrides, oxides and phosphides free to grow and one atomic layer of the film within reach. Any carbon of its own can also become graphite, with no barrier, in a third such run, and in no other. In those three its own O, and its N except on a nitride, are crowded as its other fragments are. No other solid has a surface of its own, so the model can miss the growth of an oxide that ends a real window. The cycles ended sooner only where they repeated exactly, or were very slow to integrate. Any others are marked as still changing if their deposit varied by over 5% plus 0.005 atoms a nm² in the last 30, unless they swing. A swing's mean can depend on the time steps. Bare foreign adatoms that are under 1e-20 a site name no solid, unless the face also holds islands of them, or bare carbon chains.", "crowding": "A fragment's binding weakens as in DFT's layers of it, or of one with the same two or more atoms other than H, and steeply beyond the densest, which a small cell can make too sharp for a large ligand. Any other, and NH3, is raised by the layer's spreading pressure times its van der Waals footprint, and if it's volatile by at most its binding. Any attraction in DFT's layers is left out, unless single atoms gather into islands. A gas with a calculated vapour pressure counts as volatile above 1e-4 Pa, a sharp switch that can itself start or stop the growth. Only this cycle's own layers lend their curves, so another cycle on this face may crowd the same fragment differently. A molecule that may lie on top of the layer takes almost no room, so one that evaporates slowly can pile up past a layer. A metal complex's saddle is raised as its reactants are, and any other by the mean of its two sides. There are no hydrogen bonds between unlike species, so NH3 and H2O are hindered too much. In 5678 of our rev-vdW-DF2 calculations of a fragment or a saddle in a layer of another, made after this rule was chosen, the mean rise was 0.52 eV, and 0.80 eV by this rule, whose mean error was 0.50 eV (77% of the rises' mean size). 40% of those layers were of O, CO, Cl or F, and 75% on pure metals. A full layer can jam, since a step's products need their whole size in it, which can give a false lack of growth. Growth can be very sensitive to those sizes: making one residue 7% smaller cut one cycle's a hundredfold, and giving fragments that differ only in H their own sizes, in place of one, moved some onsets by over 200 K, in several functionals alike. The model also assumes that H crowds only H, that bare metal atoms crowd only each other, that a co-reactant's own O, N, halogen, Si, B, Al or Zn species crowd only each other (but for O beside a halide or oxide precursor), and that all the rest crowd each other. In DFT's layers those groups do crowd each other. The assumption stands in for a real layer's defects and for reactions on top of it, so the groups' amounts can add up to more than a real face holds. One further run has a single group."}, "checks_against_measurements": ["This model missed our pass mark against published processes (70% of each outcome right, and temperatures within 50 K, better than guessing their median and 75% in order). So did an earlier version, whose cases guided its changes. It ran at its own doses, on flat faces, and is fitted to no case, but wasn't built blind to any. Growth counted, self-limited or not, at any temperature that the paper tried, unless one foreign solid stayed favoured. The figures are rev-vdW-DF2's. Its new cases are too few for a pass. Of 6 processes that grew the metal, it grew it in 3, but all of those are just old cases with one more dose. In 6 that grew an oxide or a nitride, it grew no metal, but nothing else either. For 7 precursors, its temperatures of decomposition were a mean 219 K from the published ones (42% of the absolute temperature; +162 K with its sign), or 120 K (23%; +40 K) if their carbon can become graphite, against 85 K for guessing their median. Many of the published ones are only upper bounds, and one is disputed. On the old cases, which are no test of the changes, it grew the metal in 19 of the 24 that did (RPBE in 4, and rev-vdW-DF2 in 2 if every adsorbate crowds every other), and wrongly in 3 of the 11 that didn't. It was off by 78 K (16%; +58 K) in 18 lowest reported temperatures of growth, against 47 K for guessing, and by 267 K (50%; +255 K) in 8 of decomposition, or 126 K (24%; +37 K) with graphite, against 86 K. Temperatures outside 50 to 650 °C count as those ends, and without graphite 9 of the 15 precursors didn't decompose below 650 °C. Most of the processes that grew the metal burn the ligands of Ru, Rh or Ir, and none confirms the model's growth from a chloride, or of a silicide or an aluminide.", "Against the tabulated enthalpies of 26 whole reactions of 12 precursors (halides, carbonyls and RuO₄), for each molecule of precursor, the mean absolute error was 1.57 eV (47% of the mean size) in rev-vdW-DF2, 1.59 (47%) in r²SCAN+rVV10, 1.94 (57%) in optB88-vdW and 1.76 (52%) in RPBE. Every one was too far uphill in every method, so the methods' spread doesn't show this error. VASP repeated three of them in all but RPBE, and was a further 0.05 to 0.36 eV uphill (2% to 13% of the error). In rev-vdW-DF2, 93 differences between them of over 0.3 eV (5.1 on average) were 15% off, and 95% had the right sign. So rev-vdW-DF2 missed our pass mark (0.5 eV and 15%). For 3 that burn two precursors' ligands, the mean absolute error was 5.53 eV (8.9% of the mean size) in rev-vdW-DF2, 4.46 (7.1%) in r²SCAN+rVV10, 5.67 (9.1%) in optB88-vdW and 4.88 (7.8%) in RPBE. So rev-vdW-DF2 missed our pass mark (the same).", "Against 15 barriers of small molecules on Ru, Rh, Ir and NiAl, derived from measurements (three are those of functionals that match molecular beams, one of them RPBE), the mean absolute error was 0.41 eV (46% of the mean size) in rev-vdW-DF2, 0.50 (55%) in r²SCAN+rVV10, 0.35 (39%) in optB88-vdW and 0.16 (18%) in RPBE. On average rev-vdW-DF2 put the 7 from the gas 0.56 eV (77%) too low, the 5 splittings on the surface 0.29 eV (31%) too low and the 3 recombinations 0.28 eV (22%) too high. In rev-vdW-DF2, 29 differences between them of over 0.2 eV (0.87 on average) were 58% off, and 86% had the right sign. So rev-vdW-DF2 missed our pass mark (0.2 eV and 25%, with differences under 50% off and 85% right in sign). RPBE met it. Trends between faces are barely tested. No measured case had a halogen, a precursor or a large ligand, or was on Mo or a silicide.", "Against 9 binding energies of H, O and small molecules on Ru, Rh and Ir, derived from measurements, the mean absolute error was 0.33 eV (29% of the mean size) in rev-vdW-DF2, 0.49 (43%) in r²SCAN+rVV10, 0.33 (29%) in optB88-vdW and 0.29 (25%) in RPBE. In rev-vdW-DF2, all of them were too strong. RPBE's error is mostly that of NH₃ and two alkanes, which it binds too weakly or not at all. In rev-vdW-DF2, 7 differences between them of over 0.2 eV (0.61 on average) were 25% off, and 100% had the right sign. So rev-vdW-DF2 missed our pass mark (0.2 eV and 25%, with differences under 50% off and 85% right in sign). Trends between faces are barely tested. No measured case had a halogen, a precursor or a large ligand, or was on Mo or a compound."], "this_network": {"fragments": 49, "steps": {"with a saddle": 88, "with no saddle on their lowest proposed path": 2, "with an estimated top": 3, "dropped, since a fragment of theirs falls apart by itself": 1, "left out for want of a value": 1}, "layers": 10, "left_out": ["CH3CH* + O* → CH3C* + OH*"]}, "how_steps_are_given": "Each functional's list is the reaction energy and the barrier (electronic, in eV), and log10 of the rate constant per second at 200, 300 and 400 °C. All are for the bare face, and count from reactants that lie apart, so crowding changes them. A rate is the constant times each reactant's coverage, and a landing's is for one site at its dose's pressure. The bonds and the prefactor are rev-vdW-DF2's, and the prefactor goes with the electronic barrier at 300 °C. The lists of fastest steps rank only scissions, chosen transfers and desorption, and not additions or most other reverse steps, which may be faster.", "cycle": {"simulation": "rev-vdW-DF2's at 75 °C", "outcome": "self-limited growth", "its last cycle's balance for each Ir atom, to two figures, without traces but with side reactions, which an endless supply of gas can make huge": "IrH(CO)4(g) + 2 O2(g) → Ir(s) + 3.9 CO2(g) + 0.12 CO(g) + 0.42 H2(g) + 0.082 H2O(g)", "route": "One closed route along that cycle's net flows, for one unit of Ir. Others run beside it, so its net reaction needn't be the balance.", "net": {"reaction": "IrH(CO)4(g) + 2 O2(g) → Ir(s) + 4 CO2(g) + 1/2 H2(g)", "electronic energy, and free energy at 200, 300 and 400 °C with each gas at 1 bar, in eV": {"rev-vdW-DF2": [-10.18, -10.6, -10.7, -10.81], "r²SCAN+rVV10": [-10.13, -10.54, -10.65, -10.75], "optB88-vdW": [-10.08, -10.5, -10.6, -10.71], "RPBE": [-9.64, -10.06, -10.16, -10.27]}, "agreement": "The functionals agree on the sign at 300 °C, where they differ by up to 0.54 eV, or 5% of its mean size.", "by_other_methods": {"about": "Enthalpy at 298 K, partly from measurement. The gases and the solid's free atoms are in each method, in Gaussians, with rev-vdW-DF2's vibrations. The atoms condense by their elements' measured enthalpies of sublimation (CRC Handbook, 2000), and a compound forms from its elements in rev-vdW-DF2. It has no spin–orbit coupling, whose lowering of a heavy atom would put deposition further downhill. No rate or simulation uses it. Against the tabulated enthalpies of 12 reductions of gaseous halides and oxides by H₂, the mean absolute error was 0.46 eV (20% of the mean size) in ωB97M-V, 0.55 (23%) in ωB97M(2) and 0.35 (15%) in CCSD(T). So ωB97M-V missed our pass mark (0.5 eV and 15%). On the 26 reactions by which the slabs' methods were checked, the mean absolute error was 0.72 eV (21% of the mean size) in ωB97M-V, 0.85 (25%) in ωB97M(2) and 0.32 (9.4%) in CCSD(T). On the 3 that burn ligands, the mean absolute error was 1.68 eV (2.7% of the mean size) in ωB97M-V, 1.68 (2.7%) in ωB97M(2) and 0.32 (2.1%) in CCSD(T) (on the 1 that gave a value). No scored case had Rh or Ir.", "enthalpy_at_25_°C_eV": {"CCSD(T)": -9.88, "ωB97M-V": -10.04, "ωB97M(2)": -9.33}}}, "doses": [{"dose": "IrH(CO)4", "sum": "IrH(CO)4(g) + 4 O* → Ir(s) + 4 CO2(g) + 1/2 H2(g)", "steps": [{"step": "IrH(CO)4(g) → IrH(CO)2* + 2 CO*", "note": "No minimum was found for IrH(CO)4*, whose pieces stand for it.", "rev-vdW-DF2": [-4.91, 0.0, 3.7, 3.6, 3.6], "r²SCAN+rVV10": [-5.63, 0.0, 3.7, 3.6, 3.6], "optB88-vdW": [-4.89, 0.0, 3.7, 3.6, 3.6], "RPBE": [-3.58, 0.0, 3.7, 3.6, 3.6]}, {"step": "IrH(CO)2* → Ir(CO)2* + H*", "rev-vdW-DF2": [0.05, 0.18, 10.9, 11.2, 11.4], "r²SCAN+rVV10": [0.06, 0.18, 10.9, 11.1, 11.4], "optB88-vdW": [0.02, 0.2, 10.7, 11.0, 11.2], "RPBE": [0.03, 0.31, 9.5, 10.0, 10.4], "bonds_at_the_saddle": "Ir–H 2.36 Å", "log10_prefactor": 12.8}, {"step": "Ir(CO)2* → Ir(CO)* + CO*", "rev-vdW-DF2": [-0.04, 0.29, 9.3, 9.8, 10.2], "r²SCAN+rVV10": [-0.11, 0.22, 10.0, 10.4, 10.7], "optB88-vdW": [-0.03, 0.3, 9.2, 9.7, 10.1], "RPBE": [0.04, 0.43, 7.8, 8.6, 9.2], "bonds_at_the_saddle": "Ir–C 2.98 Å", "log10_prefactor": 12.4}, {"step": "Ir(CO)* → Ir* + CO*", "rev-vdW-DF2": [0.11, 0.48, 7.4, 8.2, 8.8], "r²SCAN+rVV10": [0.08, 0.45, 7.6, 8.4, 9.0], "optB88-vdW": [0.12, 0.52, 6.9, 7.9, 8.5], "RPBE": [0.26, 0.73, 4.7, 6.0, 7.0], "bonds_at_the_saddle": "Ir–C 2.27 Å", "log10_prefactor": 12.4}, {"step": "CO* + O* → CO2*", "times": "4", "rev-vdW-DF2": [0.8, 1.28, -0.9, 1.5, 3.2], "r²SCAN+rVV10": [0.99, 1.42, -2.3, 0.4, 2.2], "optB88-vdW": [0.75, 1.3, -1.0, 1.4, 3.0], "RPBE": [0.36, 1.35, -1.5, 1.0, 2.7], "bonds_at_the_saddle": "O–C 1.76 Å", "log10_prefactor": 12.8}, {"step": "CO2* → CO2(g)", "times": "4", "rev-vdW-DF2": [0.17, 0.17, 12.3, 12.5, 12.6], "r²SCAN+rVV10": [0.26, 0.26, 11.4, 11.7, 11.9], "optB88-vdW": [0.22, 0.22, 11.8, 12.0, 12.2], "RPBE": [-0.1, 0.0, 13.0, 13.1, 13.1], "log10_prefactor": 14.0}, {"step": "2 H* → H2*", "times": "1/2", "rev-vdW-DF2": [0.96, 1.01, 4.0, 6.0, 7.3], "r²SCAN+rVV10": [1.18, 1.19, 2.2, 4.4, 6.0], "optB88-vdW": [0.88, 0.95, 4.7, 6.5, 7.8], "RPBE": [0.77, 0.93, 4.9, 6.7, 7.9], "bonds_at_the_saddle": "H–H 0.76 Å", "log10_prefactor": 14.9}, {"step": "H2* → H2(g)", "times": "1/2", "rev-vdW-DF2": [0.05, 0.05, 11.1, 11.0, 11.0], "r²SCAN+rVV10": [0.06, 0.06, 11.0, 10.9, 10.9], "optB88-vdW": [0.06, 0.06, 11.0, 10.9, 10.9], "RPBE": [-0.02, 0.0, 11.8, 11.6, 11.5], "log10_prefactor": 11.4}, {"step": "Ir* → Ir(s)", "reaction_energy_eV": {"rev-vdW-DF2": -1.83, "r²SCAN+rVV10": -1.93, "optB88-vdW": -1.73, "RPBE": -1.72}}]}, {"dose": "O2", "sum": "2 O2(g) → 4 O*", "steps": [{"step": "O2(g) → O2*", "times": "2", "rev-vdW-DF2": [-1.59, 0.0, 5.2, 5.1, 5.1], "r²SCAN+rVV10": [-1.55, 0.0, 5.2, 5.1, 5.1], "optB88-vdW": [-1.61, 0.0, 5.2, 5.1, 5.1], "RPBE": [-0.87, 0.0, 5.2, 5.1, 5.1]}, {"step": "O2* → 2 O*", "times": "2", "rev-vdW-DF2": [-2.37, 0.13, 11.9, 12.1, 12.3], "r²SCAN+rVV10": [-2.57, 0.22, 10.9, 11.3, 11.6], "optB88-vdW": [-2.37, 0.1, 12.2, 12.4, 12.5], "RPBE": [-2.16, 0.13, 11.8, 12.1, 12.2], "bonds_at_the_saddle": "O–O 1.68 Å", "log10_prefactor": 13.2}]}]}, "competing_reactions": {"fastest_steps_of_each_reactant_and_ligand": {"O2*": [{"step": "O2* → 2 O*", "values": "as above"}, {"step": "O2* → O2(g)", "rev-vdW-DF2": [1.59, 1.59, 0.3, 3.2, 5.1], "r²SCAN+rVV10": [1.55, 1.55, 0.8, 3.6, 5.5], "optB88-vdW": [1.61, 1.61, 0.2, 3.0, 5.0], "RPBE": [0.87, 0.87, 8.0, 9.5, 10.5], "log10_prefactor": 17.2}], "CO*": [{"step": "CO* → CO(g)", "rev-vdW-DF2": [2.18, 2.18, -6.5, -2.7, 0.0], "r²SCAN+rVV10": [2.43, 2.43, -9.2, -4.8, -1.8], "optB88-vdW": [2.13, 2.13, -6.0, -2.3, 0.4], "RPBE": [1.8, 1.8, -2.5, 0.7, 2.9], "log10_prefactor": 16.5}, {"step": "CO* → C* + O*", "rev-vdW-DF2": [1.25, 3.12, -20.5, -14.8, -10.8], "r²SCAN+rVV10": [1.18, 3.24, -21.8, -15.9, -11.8], "optB88-vdW": [1.36, 3.23, -21.7, -15.8, -11.7], "RPBE": [1.66, 3.49, -24.5, -18.1, -13.6], "bonds_at_the_saddle": "C–O 1.82 Å", "log10_prefactor": 12.6}]}, "the_precursor_alone": {"about": "One dose and purge of the precursor on the clean face at 400 °C, in rev-vdW-DF2's simulation.", "gases_given_off_less_taken_up_per_nm2": {"CO(g)": 460000, "IrH(CO)4(g)": -120000, "H2(g)": 58000}, "left_on_each_nm2": {}, "one_of_its_routes": "IrH(CO)4(g) → Ir(s) + 4 CO(g) + 1/2 H2(g)", "steps": [{"step": "IrH(CO)4(g) → IrH(CO)2* + 2 CO*", "values": "as above"}, {"step": "IrH(CO)2* → Ir(CO)2* + H*", "values": "as above"}, {"step": "Ir(CO)2* → Ir(CO)* + CO*", "values": "as above"}, {"step": "Ir(CO)* → Ir* + CO*", "values": "as above"}, {"step": "CO* → CO(g)", "times": "4", "values": "as above"}, {"step": "2 H* → H2*", "times": "1/2", "values": "as above"}, {"step": "H2* → H2(g)", "times": "1/2", "values": "as above"}, {"step": "Ir* → Ir(s)", "values": "as above"}]}, "by_thermodynamics": {"about": "Each reactant's most favourable overall reaction by itself or with the film, whatever its rate, among the calculated solids and this network's gases, by rev-vdW-DF2's free energy at 300 °C.", "IrH(CO)4": {"reaction": "IrH(CO)4(g) → Ir(s) + 7/4 C(s) + 2 CO2(g) + 1/4 CH4(g)", "electronic energy, and free energy at 200, 300 and 400 °C with each gas at 1 bar, in eV": {"rev-vdW-DF2": [-2.73, -2.99, -3.06, -3.13], "r²SCAN+rVV10": [-2.81, -3.07, -3.14, -3.21], "optB88-vdW": [-2.6, -2.86, -2.94, -3.01], "RPBE": [-2.0, -2.26, -2.33, -2.4]}, "agreement": "The functionals agree on the sign at 300 °C, where they differ by up to 0.81 eV, or 28% of its mean size."}, "O2": {"reaction": "Ir(s) + O2(g) → IrO2(s)", "electronic energy, and free energy at 200, 300 and 400 °C with each gas at 1 bar, in eV": {"rev-vdW-DF2": [-2.81, -1.81, -1.61, -1.41], "r²SCAN+rVV10": [-2.98, -1.98, -1.78, -1.58], "optB88-vdW": [-3.06, -2.06, -1.87, -1.67], "RPBE": [-1.8, -0.8, -0.61, -0.41]}, "agreement": "The functionals agree on the sign at 300 °C, where they differ by up to 1.26 eV, or 86% of its mean size."}}, "decomposition_in_the_gas": {"method": "Single points in Gaussian bases in our DFT code, on PBE0-D3(BJ) structures, for the single steps that a search with the learned potential OrbMol-v2 found likeliest. Saddles have transition-state theory's rates, and bonds that break without one a ceiling, from rejoining at every collision. The rates are for 10 Pa of the vapour in 100 Pa of N2, and are forward ones alone, so less is lost where the products rejoin. Surfaces, chains and routes of several steps aren't counted, and can be far faster. Against 5 measured rates of silanes' and aluminium alkyls' eliminations at high pressure, the rates were off by a mean factor of 18.1 in ωB97M-V, 19.8 in PBE0-D3(BJ) and 86.0 in r²SCAN-D4. As free-energy barriers, in ωB97M-V, 8 differences between them of over 0.2 eV (0.68 on average) were 29% off, and 100% had the right sign. So ωB97M-V missed our pass mark (tenfold, with differences under 50% off and 85% right in sign). No transition metal's rate was checked, nor the slowing at low pressure. These rates aren't in the simulation.", "IrH(CO)4": {"fastest_at_400_°C": "IrH(CO)4 → IrH(CO)3 + CO", "log10 of a ceiling on the calculated channels' forward rate per second at 200, 300 and 400 °C": {"ωB97M-V": [4.3, 5.4, 6.0], "PBE0-D3(BJ)": [3.1, 4.5, 5.4], "r²SCAN-D4": [2.6, 4.2, 5.2], "ωB97M(2)": [3.8, 5.0, 5.8], "CCSD(T)": [4.7, 5.6, 6.1]}}, "O2": {"fastest_at_400_°C": "O2 → 2 O", "log10 of a ceiling on the calculated channels' forward rate per second at 200, 300 and 400 °C": {"ωB97M-V": [-48.3, -38.7, -32.0], "PBE0-D3(BJ)": [-49.1, -39.4, -32.5], "r²SCAN-D4": [-51.4, -41.2, -34.1], "ωB97M(2)": [-47.9, -38.4, -31.7], "CCSD(T)": [-45.8, -36.6, -30.2]}}}}, "simulated_growth": {"about": "Simulated every 25 °C. Growth is the metal's atoms a nm² in the last cycle, and counts from 0.15. It's unlimited, as in chemical vapour deposition, if it's over 30 or if a dose of the precursor by itself still deposits over a quarter as much after 200 to 1,900 s of it, on the shared steps, which lack any traps or routes that this cycle's add. That deposit may then still be changing, by tenfold or more. What one reactant deposits otherwise is named at about that share, and etching is a net loss of the metal. Such rates assume an endless supply of gas. Self-limited growth needn't be saturated, since the cycle may clear the residues that stop a reactant by itself. A window is where growth is self-limited, the metal's share of the deposit is within 9 at.% of the film's, the precursor doesn't go on depositing with its residues, and no foreign solid is named. One is named only if it's favoured at the end of every dose (in unlimited growth, of the precursor's), among the elements and the incomplete set of compounds, nearly all binary, that were calculated. The face also has to hold over one atom a nm² of each of its foreign elements, even if only in whole ligands, so a solid may be favoured within a window too. Of several, the one that gains most for each of its atoms is named, though another may be more stable. All four functionals put every checked deposition from a halide, a carbonyl or RuO4 too far uphill, by about half of its enthalpy's mean size, so a lack of growth, or etching, may be false even where they agree.", "doubt": "The precursor's carbon has no sink in the model's main runs, so any that stays shuts the face, and limits the growth by assumption. A lack of deposition by the precursor alone, or a window's upper end, is therefore no sign that it's stable. In the other limit, if its carbon can also become graphite with no barrier, which may be too easy, the precursor alone first goes on depositing at 75 °C in rev-vdW-DF2. Only bare C atoms and chains become graphite, so any other fragments can jam the face, and delay that by over 100 K. IrO2 or IrO3 leaves as fast as its vapour pressure in the model allows at 325 to 650 °C in rev-vdW-DF2; 500 to 650 °C in r²SCAN+rVV10; 325 to 650 °C in optB88-vdW. That rate is an upper bound, and the pressure can be several powers of ten off, so any etching, onset or end of growth there is unsure. Up to 400 °C the film is etched as IrO3 in only some functionals (50 to 175 °C in RPBE), so that may be their error. At 50 °C that gas's vapour pressure is about 1e-21 Pa in rev-vdW-DF2, 1e-30 Pa in r²SCAN+rVV10, 1e-22 Pa in optB88-vdW and 1e2 Pa in RPBE.", "rev-vdW-DF2": {"outcomes": {"50 to 75 °C": "self-limited growth", "100 to 650 °C": "unlimited growth"}, "°C": [100, 150, 200, 250, 300, 350, 400], "Ir in a cycle": [6.3, 90, 1800, 20000, 120000, 120000, 120000], "Ir from the precursor alone, with no sink for its carbon": [3.6, 88, 1800, 20000, 120000, 120000, 120000], "Ir from the precursor alone, if its residues can form solids, and its carbon graphite, with no barrier": [3.6, 88, 1800, 20000, 120000, 120000, 120000], "C left in broken ligands by its first dose": [0, 0, 0, 0, 0, 0, 0]}, "r²SCAN+rVV10": {"outcomes": {"50 to 75 °C": "self-limited growth", "100 to 650 °C": "unlimited growth"}, "°C": [100, 150, 200, 250, 300, 350, 400], "Ir in a cycle": [4.6, 17, 310, 4200, 34000, 120000, 120000], "Ir from the precursor alone, with no sink for its carbon": [1.9, 15, 310, 4200, 34000, 120000, 120000], "Ir from the precursor alone, if its residues can form solids, and its carbon graphite, with no barrier": [1.9, 15, 310, 4200, 34000, 120000, 120000], "C left in broken ligands by its first dose": [0, 0, 0, 0, 0, 0, 0]}, "optB88-vdW": {"outcomes": {"50 °C": "self-limited growth", "75 to 650 °C": "unlimited growth"}, "°C": [100, 150, 200, 250, 300, 350, 400], "Ir in a cycle": [8.1, 170, 3100, 32000, 130000, 120000, 120000], "Ir from the precursor alone, with no sink for its carbon": [6.0, 160, 3100, 32000, 130000, 120000, 120000], "Ir from the precursor alone, if its residues can form solids, and its carbon graphite, with no barrier": [6.0, 160, 3100, 32000, 130000, 120000, 120000], "C left in broken ligands by its first dose": [0, 0, 0, 0, 0, 0, 0]}, "RPBE": {"outcomes": {"50 to 175 °C": "etching", "200 to 475 °C": "unlimited growth", "500 to 650 °C": "etching"}, "°C": [100, 150, 200, 250, 300, 350, 400], "Ir in a cycle": [-33, -160, 760, 18000, 110000, 95000, 67000], "Ir from the precursor alone, with no sink for its carbon": [3.5, 110, 2100, 23000, 120000, 120000, 120000], "Ir from the precursor alone, if its residues can form solids, and its carbon graphite, with no barrier": [3.5, 110, 2100, 23000, 120000, 120000, 120000], "C left in broken ligands by its first dose": [0, 0, 0, 0, 0, 0, 0]}, "rev-vdW-DF2, if every adsorbate crowds every other": {"50 to 75 °C": "self-limited growth", "100 to 150 °C": "unlimited growth", "175 to 225 °C": "no growth of Ir, with solid IrO2 favoured", "250 to 650 °C": "unlimited growth"}}, "one_simulated_cycle": {"about": "Cycle 3 of rev-vdW-DF2's simulation at 75 °C, on each nm². Only the largest amounts are given.", "doses": [{"dose": "IrH(CO)4", "gases_given_off_less_taken_up": {"CO2(g)": 7.6, "IrH(CO)4(g)": -4.3, "H2(g)": 1.8, "CO(g)": 0.5, "H2O(g)": 0.0096}, "left_after_its_purge": {"CO*": 4.6, "O*": 3.0, "Ir(CO)3*": 1.4, "H*": 0.69, "Ir(CO)2*": 0.068}}, {"dose": "O2", "gases_given_off_less_taken_up": {"CO2(g)": 9.1, "O2(g)": -8.5, "H2O(g)": 0.34}, "left_after_its_purge": {"O*": 11}}]}, "simulated_window_up_to_400_°C": {"rev-vdW-DF2": "50 to 75 °C", "r²SCAN+rVV10": "50 to 75 °C", "optB88-vdW": "50 °C", "RPBE": "none", "agreement": "The functionals disagree on whether there is one.", "rev-vdW-DF2, if every adsorbate crowds every other": "50 to 75 °C", "rev-vdW-DF2, if the steps whose tops weren't found have no barrier": "50 to 75 °C", "what the precursor's own deposition leaves of each window if its carbon can also become graphite with no barrier": {"rev-vdW-DF2": "50 to 75 °C", "r²SCAN+rVV10": "50 to 75 °C", "optB88-vdW": "50 °C"}, "solids_within_a_cycle": "At 75 °C rev-vdW-DF2 favours solid IrO2 after O2, by 0.43 eV an atom. The model keeps such atoms on top, for another dose to remove, so a real film may be less pure, or that solid."}}